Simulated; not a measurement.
{"formula": "Y2Pt2Ga3", "space_group": "C2/m", "property": "optical response and colour of a metal", "method": {"name": "r²SCAN", "program": "dft", "known_error": "In our tests on 21 metals, its reflectance near 633 nm missed the measured one by 4 percentage points in the median, but by 19 to 28 in copper, TiN and AuAl₂, and in an earlier test by 38 in VN."}, "notes": ["The spectrum is that of independent particles, without local fields or spin–orbit coupling. The free electrons' damping isn't calculated, but taken as 0.1 eV. The transitions between bands are smeared by 0.1 eV, and their lifetimes, which would smooth peaks and dips, are left out.", "A reflectance is a flat surface's at normal incidence, and the colour is that of its mirror reflection in daylight. They and ε are means over polarisations. The film is free-standing and has that mean ε, and the sunlight is AM1.5G. The sphere is far smaller than the wavelength, and a value for a range is a mean over photon energy.", "The lowest plasmon is taken as the first energy at which ε₁ rises through zero with an ε₂ under 2, or under 5 if that zero is sharp. The strongest peak of energy loss can lie far higher. Over 8 eV ε₁ often grazes zero, so the plasmon can be many eV wide, and another zero could have counted. Its energy hasn't been tested against measurement."], "values": {"unscreened_plasma_energy_of_free_electrons_eV": 4.0, "least_unscreened_plasma_energy_over_polarisations_eV": 2.99, "polarisation_of_plasmon_and_onset": "in the direction in which the crystal conducts best", "lowest_plasmon_eV": 14.0, "interband_onset_eV": null, "reflectance_percent": {"450 nm": 49, "550 nm": 51, "633 nm": 57, "650 nm": 58}, "permittivity_at_633_nm": {"ε1": -4.3, "ε2": 17}, "interband_ε2": {"0.5 eV": 65, "0.75 eV": 38, "1 eV": 29, "1.25 eV": 32, "1.5 eV": 27, "2 eV": 17, "3 eV": 9.6, "5 eV": 8.5}, "plasmonic_quality_−ε1/ε2_at_633_nm": 0.25, "colour_CIELAB": {"L*": 77, "a*": 4, "b*": 4, "C*": 5}, "sunlight_absorbed_by_an_opaque_piece_percent": 41, "daylight_through_a_10_nm_film_percent": 29, "width_of_hyperbolic_range_eV": 0.0, "absorption_of_a_small_sphere_in_water_um2_per_um3": {"400 to 700 nm": 19, "700 to 1350 nm": 5.3}, "mean_interband_ε2_from_800_to_2500_nm": 35}, "structure": {"cell": {"a": 10.122, "b": 4.293, "c": 6.67, "beta": 113.69}, "sites": [["Y", "4i", 0.3495, 0, 0.2252], ["Pt", "4i", 0.3586, 0, 0.7803], ["Ga", "2a", 0, 0, 0], ["Ga", "4i", 0.1156, 0, 0.4395]], "relaxed_in": "r²SCAN", "starting_structure": "a calculated one from the Alexandria database"}, "ground_state": {"method": "r²SCAN", "program": "dft", "energy_above_hull_meV_per_atom": 93, "magnetic_order": "none"}, "notes_on_the_results": {"notes": ["The free electrons' plasma energy is 4.00 eV (4.8 along b, 4.0 at 16° from a and 3.0 at 40° from c). The plasmon is given for light polarised in the direction in which the crystal conducts best. That polarisation's ε₁ first rises through zero at 2.94 eV, but with an ε₂ of 9.4 that is too damped to count as a plasmon. The lowest zero that is sharp, or has little loss, is the plasmon at 14.00 eV.", "For light polarised in the direction in which the crystal conducts best, the ε₂ of the transitions between bands is already over 1 at 0.3 eV, the lowest energy that is looked at, so no onset is given. A clear window, in which it stays under 1 just above the plasmon, is looked for only where the plasmon lies under 5 eV.", "At 633 nm, depending on the polarisation, the reflectance runs from 53 to 60%, a contrast of 7 points.", "The absorption of a small sphere of it in water has no strong, clear peak between 0.5 and 5 eV, but rises to 57 μm² per μm³ by 5 eV. The sphere's plasmon needs ε₁ near −3.5 and a small ε₂.", "From 2.31 eV to 7.05 eV, ε₁ is negative for one polarisation and positive for another, and that is the widest of several such stretches. But to count as hyperbolic it has to be larger in size than ε₂ in both, and no such range is 0.05 eV wide. Within that stretch it comes nearest at 3.00 eV, where ε is −6.2 + 10i at 56° from a and 3.2 + 9.5i at 32° from c."]}, "run_times": {"this_property": ["r²SCAN single point with independent-particle optics (7 atoms, 480 k-points, 240-point k-mesh for the optics, 109 bands, k·p interpolation between the k-points): 1.7 min on 4 vCPUs (AMD EPYC)."]}}